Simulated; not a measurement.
{"formula": "Yb5Si3O12S", "space_group": "P6_3/m", "property": "a calculation that gave no result", "of": {"calculation": "Bader's analysis"}, "method": {"name": "Bader's analysis, for the crystal as relaxed in r²SCAN", "program": "dft"}, "notes": ["The remaining notes are on the crystal's structure and ground state.", "r²SCAN binds trivalent Yb too weakly, by about 0.6 eV for each Yb atom beyond its usual error, and divalent YbCl₂ by 0.4, in our tests against measurement. It also puts Yb's filled 4f levels too high, which narrows the gap of a compound of divalent Yb or closes it.", "r²SCAN can give a metal moments that are too large, or that the real one lacks, and can choose the wrong order."], "caution": "The crystal's structure or ground state is in some doubt; see the notes after the results.", "structure": {"cell": {"a": 9.796, "c": 6.389}, "sites": [["Yb", "4f", "1/3", "2/3", 0.0058], ["Yb", "6h", 0.2619, 0.0364, 0.25], ["Si", "6h", 0.4181, 0.3886, 0.25], ["O", "6h", 0.1543, 0.636, 0.25], ["O", "6h", 0.5299, 0.1415, 0.25], ["O", "12i", 0.0876, 0.358, 0.5481], ["S", "2b", 0, 0, 0]], "relaxed_in": "r²SCAN", "starting_structure": "a measured one from the Crystallography Open Database"}, "ground_state": {"method": "r²SCAN", "program": "dft", "energy_above_hull_meV_per_atom": 0, "magnetic_order": "ferromagnetic", "kind_of_order_is_decided_in_this_method": false}, "notes_on_the_results": {"notes": ["The DFT code has no result, since this run didn't finish.", "The remaining notes are on the crystal's structure and ground state.", "The magnetic order is undecided, since the lowest states are too close to rank with confidence.", "A distortion to a lower symmetry shifts atoms by up to 0.03 Å, which is averaged out in the structure that is given.", "With an open 4f shell on Yb, the crystal may really have a gap: in our tests r²SCAN left none in NaYbS₂, to which HSE06 gave 2.2 eV."]}, "run_times": {"this_calculation": ["r²SCAN single point with Bader charges, with its SCF unconverged, 2 runs (42 atoms, 288 k-points, spin-polarised): 81 min to 1.8 h each on 16 vCPUs (AMD EPYC).", "r²SCAN single point with Bader charges, out of memory (42 atoms, 288 k-points, spin-polarised): 3 s on 32 vCPUs (AMD EPYC).", "Together these used 50 vCPU-hours."]}}